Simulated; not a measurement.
{"formula": "SrGa4O7", "space_group": "Pmn2_1", "property": "phonon spectrum", "method": {"name": "harmonic phonons by finite displacements in r²SCAN", "program": "The DFT code for the forces and phonopy 4.13 for the interpolation, with our own scripts for the force constants and sums", "known_error": "In our tests of r²SCAN on insulators without moments, the highest optical frequency at Γ, without any longitudinal shift, was typically 1.3% from the measured one (91 crystals) and the entropy at 298 K 1.2% (62), with nine in ten within about 6 and 4%, but one soft polar mode was 30% too low."}, "notes": ["The force constants are from frozen waves at 8 distinct wavevectors, on a superlattice that is at least 9 Å across.", "The LO–TO splitting is from Born charges and ε∞ found by perturbation theory with r²SCAN.", "The optical frequencies at Γ are without the shift of the longitudinal modes.", "On a superlattice under 10 Å across the displacements may be off by 5% or more, since it has few of the long waves on which they rest.", "The sums over the modes are given whether or not the crystal survives to each temperature, and leave out anharmonicity and thermal expansion.", "An instability between the calculated wavevectors could be missed, as could a weak one to a uniform strain.", "The Debye temperature is that of a Debye spectrum with the same mean frequency, and can lie far from the usual one, which rests on the sound waves.", "The dispersion's lines are in the reciprocal axes of the conventional cell, and run from Γ up to the wave that doubles the primitive cell. A point with * is interpolated, which is least sure for the lowest branches, and can make a real mode imaginary. At ζ = 0 the longitudinal modes have their shift for that direction. On a superlattice under 10 Å across, a low mode with * can be off by half or more, as one was in our test of HfVGe.", "Wavevectors q are in the reciprocal axes of the conventional cell.", "The remaining notes are on the crystal's structure and ground state.", "The gap in r²SCAN is typically 20 to 30% too narrow, by our tests."], "structure": {"cell": {"a": 13.11, "b": 5.213, "c": 4.961}, "sites": [["Sr", "2a", 0, 0.1319, 0], ["Ga", "4b", 0.1172, 0.6696, 0.4585], ["Ga", "4b", 0.2486, 0.1816, 0.4442], ["O", "2a", 0, 0.8133, 0.3396], ["O", "4b", 0.1253, 0.7394, 0.8201], ["O", "4b", 0.1277, 0.3323, 0.3628], ["O", "4b", 0.2316, 0.8429, 0.317]], "relaxed_in": "r²SCAN", "starting_structure": "a calculated one from the Alexandria database"}, "values": {"has_imaginary_modes": false, "highest_frequency_cm-1": 792, "optical_frequencies_at_gamma_cm-1": [47, 51, 53, 60, 82, 84, 93, 111, 114, 115, 129, 129, 138, 144, 150, 154, 165, 168, 172, 179, 203, 208, 211, 213, 213, 226, 227, 232, 245, 249, 254, 272, 276, 281, 291, 294, 307, 315, 327, 369, 377, 498, 508, 515, 521, 521, 533, 538, 559, 577, 582, 588, 601, 603, 608, 614, 620, 651, 661, 714, 718, 723, 734, 735, 744, 750, 777, 785, 786], "highest_longitudinal_frequency_at_gamma_cm-1": 792, "frequencies_at_zone_boundary_cm-1": {"q = (1/2, 0, 0)": [24, 24, 32, 32, 56, 56, 60, 60, 103, 103, 114, 114, 116, 116, 137, 137, 148, 148, 164, 164, 175, 175, 192, 192, 203, 203, 214, 214, 227, 227, 239, 239, 265, 265, 266, 266, 284, 284, 304, 304, 322, 322, 375, 375, 502, 502, 519, 519, 535, 535, 559, 559, 580, 580, 600, 600, 605, 605, 617, 617, 659, 659, 720, 720, 735, 735, 746, 746, 780, 780, 790, 790], "q = (0, 1/2, 1/2)": [42, 42, 66, 66, 69, 69, 86, 86, 100, 100, 112, 112, 118, 118, 127, 127, 140, 140, 163, 163, 175, 175, 180, 180, 195, 195, 203, 203, 219, 219, 225, 225, 233, 233, 261, 261, 263, 263, 303, 303, 392, 392, 398, 398, 499, 499, 505, 505, 544, 544, 552, 552, 597, 597, 599, 599, 617, 617, 646, 646, 657, 657, 705, 705, 735, 735, 736, 736, 767, 767, 780, 780], "q = (1/2, 1/2, 1/2)": [42, 42, 66, 66, 71, 71, 82, 82, 100, 100, 112, 112, 117, 117, 133, 133, 142, 142, 162, 162, 168, 168, 181, 181, 198, 198, 204, 204, 215, 215, 225, 225, 234, 234, 255, 255, 276, 276, 298, 298, 394, 394, 396, 396, 501, 501, 503, 503, 542, 542, 554, 554, 597, 597, 600, 600, 617, 617, 648, 648, 653, 653, 707, 707, 734, 734, 736, 736, 767, 767, 780, 780], "q = (1/2, 1/2, 0)": [56, 56, 70, 70, 73, 73, 77, 77, 93, 93, 105, 105, 108, 108, 130, 130, 151, 151, 163, 163, 178, 178, 185, 185, 196, 196, 220, 220, 223, 223, 246, 246, 249, 249, 270, 270, 278, 278, 286, 286, 346, 346, 388, 388, 499, 499, 510, 510, 522, 522, 539, 539, 597, 597, 615, 615, 625, 625, 640, 640, 651, 651, 713, 713, 728, 728, 752, 752, 760, 760, 783, 783], "q = (0, 1/2, 0)": [56, 57, 68, 68, 71, 74, 75, 79, 88, 90, 92, 111, 112, 122, 134, 135, 144, 145, 157, 167, 175, 180, 183, 188, 191, 205, 220, 221, 225, 229, 232, 246, 255, 260, 262, 263, 275, 276, 285, 297, 340, 351, 387, 390, 496, 501, 507, 515, 520, 524, 539, 540, 590, 602, 614, 618, 621, 624, 630, 648, 653, 664, 709, 711, 725, 729, 748, 751, 755, 772, 779, 784], "q = (1/2, 0, 1/2)": [56, 56, 58, 58, 74, 74, 81, 81, 98, 98, 102, 102, 113, 113, 125, 125, 134, 134, 148, 148, 166, 166, 175, 175, 203, 203, 210, 210, 236, 236, 242, 242, 254, 254, 269, 269, 284, 284, 294, 294, 366, 366, 373, 373, 504, 504, 506, 506, 539, 539, 551, 551, 588, 588, 598, 598, 621, 621, 648, 648, 661, 661, 712, 712, 731, 731, 737, 737, 767, 767, 781, 781], "q = (0, 0, 1/2)": [58, 58, 64, 64, 71, 71, 73, 73, 96, 96, 97, 97, 124, 124, 129, 129, 137, 137, 143, 143, 161, 161, 180, 180, 194, 194, 219, 219, 233, 233, 239, 239, 254, 254, 273, 273, 281, 281, 294, 294, 366, 366, 373, 373, 501, 501, 510, 510, 538, 538, 551, 551, 588, 588, 597, 597, 621, 621, 646, 646, 664, 664, 709, 709, 734, 734, 735, 735, 767, 767, 781, 781]}, "dispersion_cm-1": {"(ζ, 0, 0)": {"ζ = 0": [0, 0, 0, 47, 51, 53, 60, 84, 93, 111, 112, 114, 115, 129, 129, 139, 144, 150, 154, 165, 168, 176, 179, 203, 208, 213, 213, 216, 226, 227, 238, 245, 250, 254, 272, 278, 281, 291, 294, 307, 315, 327, 373, 377, 498, 508, 515, 521, 533, 538, 558, 559, 577, 582, 597, 601, 603, 608, 614, 620, 656, 661, 718, 723, 734, 735, 744, 750, 776, 785, 786, 792], "ζ = 1/4*": [12, 16, 26, 40, 45, 57, 61, 78, 97, 104, 112, 114, 118, 123, 132, 142, 144, 149, 159, 167, 168, 177, 182, 201, 204, 208, 214, 215, 226, 231, 231, 245, 255, 259, 270, 276, 280, 288, 299, 306, 317, 326, 373, 376, 499, 505, 517, 520, 534, 537, 558, 559, 578, 581, 598, 601, 603, 607, 615, 619, 657, 661, 718, 722, 734, 735, 744, 749, 777, 783, 788, 791], "ζ = 1/2": [24, 24, 32, 32, 56, 56, 60, 60, 103, 103, 114, 114, 116, 116, 137, 137, 148, 148, 164, 164, 175, 175, 192, 192, 203, 203, 214, 214, 227, 227, 239, 239, 265, 265, 266, 266, 284, 284, 304, 304, 322, 322, 375, 375, 502, 502, 519, 519, 535, 535, 559, 559, 580, 580, 600, 600, 605, 605, 617, 617, 659, 659, 720, 720, 735, 735, 746, 746, 780, 780, 790, 790]}, "(0, ζ, 0)": {"ζ = 0": [0, 0, 0, 47, 51, 53, 72, 82, 93, 93, 111, 114, 115, 129, 129, 138, 144, 150, 156, 165, 168, 172, 179, 203, 208, 211, 213, 214, 226, 232, 244, 245, 249, 254, 276, 279, 290, 294, 306, 307, 315, 327, 369, 388, 497, 511, 515, 521, 521, 533, 538, 562, 577, 587, 594, 601, 608, 614, 620, 651, 655, 681, 714, 718, 723, 734, 744, 750, 761, 777, 785, 792], "ζ = 1/4*": [33, 36, 52, 56, 67, 68, 73, 78, 89, 93, 97, 113, 118, 126, 129, 135, 139, 145, 153, 165, 172, 178, 183, 194, 206, 212, 214, 217, 219, 235, 241, 249, 249, 253, 269, 273, 285, 286, 293, 300, 328, 341, 380, 389, 497, 508, 508, 518, 519, 529, 536, 546, 588, 601, 606, 608, 613, 619, 624, 650, 654, 672, 711, 716, 725, 731, 746, 749, 759, 773, 784, 785], "ζ = 1/2": [56, 57, 68, 68, 71, 74, 75, 79, 88, 90, 92, 111, 112, 122, 134, 135, 144, 145, 157, 167, 175, 180, 183, 188, 191, 205, 220, 221, 225, 229, 232, 246, 255, 260, 262, 263, 275, 276, 285, 297, 340, 351, 387, 390, 496, 501, 507, 515, 520, 524, 539, 540, 590, 602, 614, 618, 621, 624, 630, 648, 653, 664, 709, 711, 725, 729, 748, 751, 755, 772, 779, 784]}, "(0, 0, ζ)": {"ζ = 0": [0, 0, 0, 47, 51, 60, 60, 82, 84, 104, 111, 114, 115, 129, 130, 138, 145, 150, 154, 165, 168, 172, 179, 204, 211, 213, 213, 215, 226, 227, 232, 247, 249, 272, 276, 281, 290, 291, 294, 310, 315, 329, 369, 377, 497, 508, 515, 521, 533, 533, 553, 559, 582, 587, 594, 601, 603, 614, 620, 651, 661, 671, 714, 718, 733, 734, 735, 744, 770, 777, 785, 786], "ζ = 1/4*": [37, 38, 58, 59, 61, 73, 75, 80, 82, 88, 100, 109, 117, 120, 129, 130, 140, 146, 147, 153, 160, 168, 174, 199, 204, 205, 211, 223, 227, 236, 243, 244, 253, 265, 267, 273, 278, 286, 293, 306, 339, 350, 373, 379, 497, 505, 510, 524, 530, 535, 551, 554, 583, 590, 594, 607, 613, 620, 626, 651, 662, 668, 712, 713, 733, 733, 735, 740, 768, 776, 778, 785], "ζ = 1/2": [58, 58, 64, 64, 71, 71, 73, 73, 96, 96, 97, 97, 124, 124, 129, 129, 137, 137, 143, 143, 161, 161, 180, 180, 194, 194, 219, 219, 233, 233, 239, 239, 254, 254, 273, 273, 281, 281, 294, 294, 366, 366, 373, 373, 501, 501, 510, 510, 538, 538, 551, 551, 588, 588, 597, 597, 621, 621, 646, 646, 664, 664, 709, 709, 734, 734, 735, 735, 767, 767, 781, 781]}}, "density_of_states": {"bin_width_cm-1": 40, "percent_of_modes": [1, 9, 9, 9, 7, 9, 8, 4, 1, 4, 0, 0, 5, 6, 3, 6, 4, 3, 6, 5]}, "mean_frequency_cm-1": 361, "mean_frequency_by_element_cm-1": {"Sr": 94, "Ga": 252, "O": 462}, "debye_temperature_of_the_mean_frequency_K": 693, "widest_gap_cm-1": 96, "branch_groups": [{"branches": 44, "range_cm-1": [0, 400], "kinetic_energy_percent": {"Ga": 46, "O": 40, "Sr": 14}}, {"branches": 8, "range_cm-1": [496, 562], "kinetic_energy_percent": {"O": 79, "Ga": 21}}, {"branches": 10, "range_cm-1": [577, 681], "kinetic_energy_percent": {"O": 89, "Ga": 11}}, {"branches": 10, "range_cm-1": [705, 792], "kinetic_energy_percent": {"O": 91}}], "zero_point_energy_meV_per_atom": 67.2, "vibrational_free_energy_meV_per_atom": {"50 K": 67, "100 K": 64, "200 K": 53, "298 K": 34, "600 K": -60, "1000 K": -239}, "vibrational_entropy_J_per_K_mol_atoms": {"50 K": 2.3, "100 K": 6.9, "200 K": 15.2, "298 K": 22.0, "600 K": 36.7, "1000 K": 48.8}, "isochoric_heat_capacity_J_per_K_mol_atoms": {"50 K": 4.2, "100 K": 9.1, "200 K": 15.1, "298 K": 18.8, "600 K": 22.9, "1000 K": 24.2}, "isochoric_specific_heat_at_298_K_J_per_g_K": 0.471, "mean_on_site_force_constant_N_per_m": {"Sr": 66, "Ga": 390, "O": 251}, "rms_displacement_along_one_axis_at_298_K_Å": {"Sr": 0.135, "Ga": 0.09, "O": 0.112}, "rms_displacement_along_one_axis_at_0_K_Å": {"Sr": 0.051, "Ga": 0.04, "O": 0.061}, "rms_displacement_by_axis_at_298_K_Å": {"Sr": {"a": 0.131, "b": 0.143, "c": 0.129}, "Ga": {"a": 0.083, "b": 0.095, "c": 0.091}, "O": {"a": 0.098, "b": 0.121, "c": 0.114}}}, "ground_state": {"method": "r²SCAN", "program": "dft", "energy_above_hull_meV_per_atom": 67, "magnetic_order": "none"}, "notes_on_the_results": {"notes": ["The zone's boundary is listed only where a wave doubles the cell. The softest mode there has 55% of its kinetic energy on Ga, 23% on O and 22% on Sr, and moves the atoms mostly along b.", "The remaining notes are on the crystal's structure and ground state.", "Another structure of this formula, a measured one (COD 2002229) in space group C2/c, lies 63 meV per atom below the crystal."]}, "run_times": {"this_property": ["r²SCAN single point (24 atoms, 64 k-points): 40 s on 4 vCPUs (AMD EPYC).", "r²SCAN single point, 169 runs: from 10 s (24 atoms, 64 k-points) to 30 s (48 atoms, 32 k-points) on 16 vCPUs (AMD EPYC), summing to 63 min.", "r²SCAN DFPT permittivity and Born charges with their ground state (24 atoms, 32 k-points, further k-points of its own for the field's response): 31 s on 16 vCPUs (AMD EPYC).", "phonopy, phonon spectrum and thermal properties from given force constants (24 atoms): 5 s on 4 vCPUs (AMD EPYC).", "phonopy, phonon density of states from given force constants (24 atoms): 2 s on 4 vCPUs (AMD EPYC).", "phonopy, phonon dispersion from given force constants (24 atoms): 1 s on 4 vCPUs (AMD EPYC).", "Together these used 17 vCPU-hours."]}}